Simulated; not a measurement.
{"formula": "Sc3AgZn8", "space_group": "R3m", "property": "plasma frequency and Fermi velocity", "method": {"name": "r²SCAN", "program": "The DFT code and BoltzTraP2 26.3.1", "known_error": "In our tests on 28 metals, its plasma frequencies missed the measured ones by 13% in the median and were mostly too high, most of all in the magnets Fe and FeSn, at 1.7 and 2.6 times the measured."}, "notes": ["BoltzTraP2 interpolated the bands from 2128 irreducible k-points. The sums over the Fermi surface are at 300 K, without spin–orbit coupling. The plasma frequency is Drude's, unscreened. All electrons are taken to have one mean free path λ, which isn't calculated. Correlations that make electrons heavier are left out."], "structure": {"cell": {"a": 5.139, "c": 25.374}, "sites": [["Sc", "3a", 0, 0, 0], ["Sc", "3a", 0, 0, 0.1252], ["Sc", "3a", 0, 0, 0.5049], ["Ag", "3a", 0, 0, 0.6267], ["Zn", "3a", 0, 0, 0.3136], ["Zn", "3a", 0, 0, 0.8148], ["Zn", "9b", 0.1658, 0.8342, 0.3976], ["Zn", "9b", 0.1664, 0.8336, 0.8972]], "relaxed_in": "r²SCAN", "starting_structure": "a calculated one from the Alexandria database"}, "values": {"plasma_frequency_eV": 3.17, "rms_fermi_velocity_1e5_m_per_s": 3.65, "resistivity_times_mean_free_path_1e-16_ohm_m2": 19.0, "lowest_plasma_frequency_eV": 2.75, "highest_plasma_frequency_eV": 3.37, "resistivity_times_mean_free_path_along_best_axis_1e-16_ohm_m2": 16.6, "resistivity_times_mean_free_path_along_worst_axis_1e-16_ohm_m2": 26.5}, "ground_state": {"method": "r²SCAN", "program": "dft", "energy_above_hull_meV_per_atom": 25, "magnetic_order": "none"}, "notes_on_the_results": {"notes": ["The plasma frequency is 3.37 eV in the ab plane and 2.75 along c, with a root mean square of 3.17. On their own k-mesh, these sums have 0.47 states per eV and atom at the Fermi level.", "The resistivity times λ is 16.6 × 10⁻¹⁶ Ω m² in the ab plane and 26.5 along c, with a harmonic mean of 19.0."]}, "run_times": {"this_property": ["r²SCAN single point with band energies (12 atoms, 256 k-points, bands at 58 k-points): 55 s on 4 vCPUs (Intel Xeon).", "r²SCAN single point with band energies, 9 runs (12 atoms, 256 k-points): from 14 s (bands at 132 k-points) to 42 s (bands at 1,064 k-points) on 16 vCPUs (AMD EPYC), summing to 4.0 min.", "BoltzTraP2, band interpolation and Boltzmann transport, 5 runs (12 atoms, 7 bands): from 5 s (58 irreducible k-points) to 26 s (2,128 irreducible k-points) on 4 vCPUs (AMD EPYC), summing to 51 s.", "Together these used 71 vCPU-minutes."]}}